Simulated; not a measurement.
{"series": "Single impacts of Ar at 15 eV on W(110), along the normal, aimed at a point 0.1 Å from the highest atom of the first element in the host's formula", "what_changes": "the surface's ending or coverage, and with it the atoms at the aim", "about": "These values are gathered from the members' own records, and the series may have further members that aren't given here. A pair of members is compared in the methods that have both. The methods disagree on it if two put it in opposite orders, each by more than any stated margin, and it's otherwise too close to tell if one is within that margin. Signs are counted likewise. A percentage is null where the mean size is within the margin. Agreement between methods doesn't show that they're right.", "quantities": [{"quantity": "the share of its energy that the projectile takes away, in %", "methods_and_checks": [{"for": ["bare W(110)"], "about": "Each value is from one trajectory of a neutral atom into a slab at rest, by Born–Oppenheimer dynamics in VASP in the functional that is named. In r²SCAN this method passed our check against measured scattering and trapping of noble gases on Pt and W, which doesn't test damage or sputtering. The periodic cells are small, which can change what leaves and the damage. Such cells were tested against much larger ones with Ar, on a learned potential. Where either cell lost an atom off its top, both lost as many in about 70%. The counts of broken bonds differed by 28% of their mean. Bonds are judged by distance."}, {"for": ["bare W(110), after adding 14.2 F per nm²", "bare W(110), after adding 14.2 O per nm²"], "about": "Each value is from one trajectory of a neutral atom into a slab at rest, by Born–Oppenheimer dynamics in VASP in the functional that is named. It hasn't been checked against measurements. The periodic cells are small, which can change what leaves and the damage. Such cells were tested against much larger ones with Ar, on a learned potential. Where either cell lost an atom off its top, both lost as many in about 70%. The counts of broken bonds differed by 28% of their mean. Bonds are judged by distance."}], "members": [{"member": "bare W(110)", "note": "In r²SCAN: The Ar is reflected, and keeps 8.09 eV (53.9% of its energy). Nothing else leaves within 169 fs. No bond is left broken or new.", "r²SCAN": 53.9}, {"member": "bare W(110), after adding 14.2 F per nm²", "note": "In r²SCAN: The Ar is reflected, and keeps 0.78 eV (5.2% of its energy). Knocked clear, but too slow to get away: F. Once relaxed, atoms of the slab that have moved by over 1 Å: 2 F (the deepest began 1.3 Å above the host's top). The furthest move is 1.60 Å. Bonds between its remaining atoms that are broken: 2 W–F. New ones: none. Its own record lists a doubt.", "r²SCAN": 5.2}, {"member": "bare W(110), after adding 14.2 O per nm²", "note": "In r²SCAN: The Ar is reflected, and keeps 4.72 eV (31.4% of its energy). Nothing else leaves within 400 fs. No bond is left broken or new.", "r²SCAN": 31.4}]}, {"quantity": "the projectile's greatest depth beneath the top layer of W atoms, in Å", "methods_and_checks": [{"for": ["bare W(110)"], "about": "Each value is from one trajectory of a neutral atom into a slab at rest, by Born–Oppenheimer dynamics in VASP in the functional that is named. In r²SCAN this method passed our check against measured scattering and trapping of noble gases on Pt and W, which doesn't test damage or sputtering. That layer's height is the one above which the slab at rest has about one such atom per 30 Å²."}, {"for": ["bare W(110), after adding 14.2 F per nm²", "bare W(110), after adding 14.2 O per nm²"], "about": "Each value is from one trajectory of a neutral atom into a slab at rest, by Born–Oppenheimer dynamics in VASP in the functional that is named. It hasn't been checked against measurements. That layer's height is the one above which the slab at rest has about one such atom per 30 Å²."}], "members": [{"member": "bare W(110)", "note": "Its highest W, which is bonded to 10 W, lies 0.0 Å above that layer, and its highest atom of any kind 0.0 Å.", "r²SCAN": -1.59}, {"member": "bare W(110), after adding 14.2 F per nm²", "note": "Its highest W, which is bonded to 10 W and 3 F, lies 0.0 Å above that layer, and its highest atom of any kind 1.6 Å. Its own record lists a doubt.", "r²SCAN": -2.05}, {"member": "bare W(110), after adding 14.2 O per nm²", "note": "Its highest W, which is bonded to 10 W and 3 O, lies 0.0 Å above that layer, and its highest atom of any kind 1.2 Å.", "r²SCAN": -1.8}]}, {"quantity": "the greatest kinetic energy of any of the slab's atoms, in eV", "methods_and_checks": [{"for": ["bare W(110)"], "about": "Each value is from one trajectory of a neutral atom into a slab at rest, by Born–Oppenheimer dynamics in VASP in the functional that is named. In r²SCAN this method passed our check against measured scattering and trapping of noble gases on Pt and W, which doesn't test damage or sputtering."}, {"for": ["bare W(110), after adding 14.2 F per nm²", "bare W(110), after adding 14.2 O per nm²"], "about": "Each value is from one trajectory of a neutral atom into a slab at rest, by Born–Oppenheimer dynamics in VASP in the functional that is named. It hasn't been checked against measurements."}], "members": [{"member": "bare W(110)", "r²SCAN": 6.08}, {"member": "bare W(110), after adding 14.2 F per nm²", "note": "Its own record lists a doubt.", "r²SCAN": 3.63}, {"member": "bare W(110), after adding 14.2 O per nm²", "r²SCAN": 2.14}]}, {"quantity": "the potential energy at the step with the greatest force on the projectile, in eV", "methods_and_checks": ["Single points in VASP on structures from one r²SCAN trajectory for each member, counted from the slab at rest and the projectile far away. All the methods share those structures, and what an impact leaves is partly chance, so their agreement doesn't make a jump between members a trend. No such energy has been checked against a measurement."], "members": [{"member": "bare W(110)", "r²SCAN": 13.02, "r²SCAN+rVV10": 12.82, "PBEsol": 12.28, "RPBE": 13.64}, {"member": "bare W(110), after adding 14.2 F per nm²", "note": "Its own record lists a doubt.", "r²SCAN": 6.3, "r²SCAN+rVV10": 6.11, "PBEsol": 5.84, "RPBE": 6.97}, {"member": "bare W(110), after adding 14.2 O per nm²", "r²SCAN": 11.83, "r²SCAN+rVV10": 11.57, "PBEsol": 11.05, "RPBE": 12.88}], "agreement": {"margin": 0.2, "all methods": {"on_each_member's_sign": {"agree": 3, "disagree": 0}, "on_each_pair's_order": {"agree": 3, "disagree": 0}}, "r²SCAN+rVV10 against r²SCAN": {"on_each_member's_sign": {"agree": 3, "disagree": 0}, "on_each_pair's_order": {"agree": 3, "disagree": 0}, "mean_difference": -0.217, "mean_absolute_difference_as_percent_of_the_mean_size": 2.1, "mean_absolute_difference_in_changes_between_members_as_percent_of_their_mean_size": 1.0}, "PBEsol against r²SCAN": {"on_each_member's_sign": {"agree": 3, "disagree": 0}, "on_each_pair's_order": {"agree": 3, "disagree": 0}, "mean_difference": -0.66, "mean_absolute_difference_as_percent_of_the_mean_size": 6.4, "mean_absolute_difference_in_changes_between_members_as_percent_of_their_mean_size": 4.8}, "RPBE against r²SCAN": {"on_each_member's_sign": {"agree": 3, "disagree": 0}, "on_each_pair's_order": {"agree": 3, "disagree": 0}, "mean_difference": 0.78, "mean_absolute_difference_as_percent_of_the_mean_size": 7.5, "mean_absolute_difference_in_changes_between_members_as_percent_of_their_mean_size": 6.4}}}]}